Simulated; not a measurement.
{"formula": "LaSb", "space_group": "Fm-3m", "property": "relaxed structure and ground state", "method": {"name": "optB86b-vdW", "program": "VASP 6.6.1", "in_general": "The crystal is relaxed with density functional theory in VASP, a plane-wave PAW code, using optB86b-vdW, a nonlocal van der Waals functional, with spin. DFT starts from a learned potential's guess (PET-MAD or PET-OMat) where that lies near the starting structure, and from the starting structure too where the guess goes far. A few collinear magnetic orders are tried wherever a moment survives, and the relaxation keeps the starting symmetry unless such an order lowers it. All this is at 0 K, for perfectly ordered crystals, without zero-point energy, spin–orbit coupling or a Hubbard U. VASP gives the energies, forces and stresses, and our own optimiser moves the atoms and the cell, with the stress corrected for the finite cutoff."}, "values": {"volume_Å3_per_atom": 34.29, "density_g_per_cm3": 6.31, "formation_energy_eV_per_atom": -1.289, "band_gap_eV": 0.0, "magnetic_order": "none"}, "structure": {"cell": {"a": 6.497}, "sites": [["La", "4a", 0, 0, 0], ["Sb", "4b", 0.5, 0.5, 0.5]], "relaxed_in": "optB86b-vdW", "starting_structure": "a measured one from the Crystallography Open Database", "before_relaxation": {"space_group": "Fm-3m", "cell": {"a": 6.49}, "sites": [["La", "4a", 0, 0, 0], ["Sb", "4b", 0.5, 0.5, 0.5]]}}, "measured": ["Measured at an unlisted temperature: a = 6.490 Å (Abdusalyamova et al., Journal of the Less-Common Metals 166, 221, 1990; COD 1537613). The relaxed volume is 0.3% larger."], "notes_on_the_results": {"notes": ["Relaxed LaSb: space group Fm-3m, 2 atoms in the primitive cell, 34.29 Å³ per atom, 6.31 g/cm³", "Neighbours: La has 6 Sb at 3.25 Å [octahedron]. Sb has 6 La at 3.25 Å [octahedron].", "Formation energy: −1.289 eV per atom, from double hcp La (space group P6_3/mmc) and rhombohedral Sb (space group R-3m).", "Magnetism: no moments. No lower state came from starting with parallel spins.", "Band gap (optB86b-vdW): none, as the valence and conduction bands overlap, by at least 0.38 eV. The density of states at the Fermi level, averaged over about 0.1 eV, is 0.11 per eV per atom."]}, "run_times": {"this_calculation": ["VASP, optB86b-vdW single point, 3 runs (2 atoms, light settings): from 13 s (4×4×4 k-mesh, spin-polarised) to 25 s (8×8×8 k-mesh, spin-polarised) on 16 vCPUs (Intel Xeon), summing to 55 s.", "The learned potential PET-OMat, finite-difference Hessian to precondition DFT's relaxation, 2 runs (2 atoms): 8 to 9 s each on 4 vCPUs (Intel Xeon).", "VASP, optB86b-vdW relaxation, 2 runs (2 atoms): 70 s (9×9×9 k-mesh, 4 steps) and 84 s (12×12×12 k-mesh, 3 steps) on 16 vCPUs (Intel Xeon).", "VASP, optB86b-vdW single point with band energies (2 atoms, 9×9×9 k-mesh, bands at 259 k-points): 46 s on 16 vCPUs (Intel Xeon).", "Together these used 69 vCPU-minutes."]}}